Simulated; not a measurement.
{"formula": "KCeAgTe3", "space_group": "P2_1/m", "property": "band gap", "method": {"name": "HSE06, without phonons or spin–orbit coupling, but for the values that name the coupling", "program": "dft", "known_error": "In our three tests on gaps that end in an empty f level, HSE06 without spin–orbit coupling lay 0 to 1.1 eV above the measured optical gap."}, "notes": ["The change that spin–orbit coupling makes to the gap is from HSE06 made self-consistent with it.", "Coordinates of k are in the reciprocal axes of the conventional cell.", "The remaining notes are on the crystal's structure and ground state.", "r²SCAN leaves the 4f electron of trivalent Ce at the Fermi level, which can make an insulator a metal. A partly filled 4f shell has several states in r²SCAN, and a calculation can end in one that is up to 0.1 eV per atom above the lowest.", "The ground state's two gaps alone don't show whether spin–orbit coupling has inverted the bands."], "caution": "The crystal's structure or ground state is in some doubt; see the notes after the results.", "values": {"band_gap_eV": 0.75, "gap_type": "indirect", "valence_top_at": "Γ", "conduction_bottom_at": "zone-boundary point k = (0.5, 0.5, −0.5)", "least_direct_gap_eV": 0.81, "least_direct_gap_at": "Γ", "band_gap_with_spin_orbit_eV": 0.6, "least_direct_gap_with_spin_orbit_eV": 0.65}, "structure": {"cell": {"a": 8.559, "b": 4.49, "c": 11.023, "beta": 108.02}, "sites": [["K", "2e", 0.2628, 0.25, 0.3086], ["Ag", "2e", 0.0782, 0.25, 0.5925], ["Ce", "2e", 0.6947, 0.25, 0.1605], ["Te", "2e", 0.0645, 0.25, 0.8445], ["Te", "2e", 0.566, 0.25, 0.8635], ["Te", "2e", 0.7336, 0.25, 0.4431]], "relaxed_in": "r²SCAN+rVV10", "starting_structure": "a calculated one from the Alexandria database"}, "ground_state": {"method": "r²SCAN+rVV10", "program": "dft", "energy_above_hull_meV_per_atom": 52, "band_gap_eV": 0.23, "band_gap_with_spin_orbit_eV": 0.15, "magnetic_order": "none"}, "notes_on_the_results": {"notes": ["The remaining notes are on the crystal's structure and ground state.", "Its Ce comes out tetravalent, with no moment, which is doubtful in a compound without N, O, F or Cl: in our tests Ce was trivalent in all 30 such compounds that had a gap and a measured structure, though most of their formulas ask for that. So the real crystal, if it exists, may have moments on Ce, and then a narrower gap or none, whatever the method's usual error."]}, "run_times": {"this_property": ["HSE06 single point with band energies, 2 runs (12 atoms, 50 k-points): 5.1 min (bands at 7 k-points) and 6.2 min (bands at 5 k-points) on 32 vCPUs (Intel Xeon).", "HSE06 single point with band energies, 4 runs (12 atoms): from 2.5 min (12 k-points, bands at 5 k-points) to 6.1 min (30 k-points, bands at 7 k-points) on 16 vCPUs (Intel Xeon), summing to 17 min.", "HSE06 single point (12 atoms, 50 k-points): 2.9 min on 32 vCPUs (Intel Xeon).", "HSE06 single point, 2 runs (12 atoms): 74 s (12 k-points) and 1.7 min (30 k-points) on 16 vCPUs (Intel Xeon).", "HSE06+SOC single point with band energies, 2 runs (12 atoms, 30 k-points): 32 min (bands at 2 k-points) and 58 min (bands at 7 k-points) on 16 vCPUs (Intel Xeon).", "Together these used 37 vCPU-hours."]}}